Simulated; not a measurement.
{"material": "amorphous SiO₂/largely crystalline HfO₂ with an oxide layer of 50% Nd and 50% Sc, at 3.6×10¹⁴ cations/cm²", "family": "thinner and thicker dipole layers between amorphous silica and largely crystalline hafnia", "design": {"dopant": "Sc", "codopant": "Nd", "share": 50, "cations": 4}, "added_cations_1e14_per_cm2": {"Nd": 1.81, "Sc": 1.81}, "method": "Learned potentials made this structure. NEP89 quenched the two films, and PET-MAD relaxed them, and then, with every mass set to 25 u, melted the middle of the stack at 5000 K, held it at 3200 K for 4.5 ps, cooled it to 1400 K in 9 ps and then to 100 K, and relaxed it. r²SCAN in our DFT code at 500 eV (PAW, Γ point, dipole correction) then relaxed it for up to 12 steps, towards 0.12 eV/Å. Atoms tagged 0 stayed where the potentials put them, and those tagged 2 moved as one body. The undoped stacks' and crystalline oxides' values were calculated beforehand in our DFT code, with the same PAW files. A threshold shift is the vacuum step of a blank, which is the same stack with a layer of HfO₂, less this stack's. The learned potential is poor for open 4f shells, so it melted La in place of Nd, and only the DFT relaxation tells the two apart. There Nd is trivalent, with its 4f electrons held in the core, so their levels are left out of the gap. The blank's layer has as many cations as this one. What HSE06 adds to the blank is taken from a blank with eight. No cell was tested for whether bonds still join the silica to the hafnia.", "check_against_measurements": "At this dose the method failed its check. With La, Al and Y, mean shifts from the blank were 0.165 V off, where predicting no shift gives 0.166, though the three came out in the measured order. From the stack with no layer, which wasn't the check's zero, they were 0.05 V off. The measured values were interpolated or scaled from other doses, and the other elements and quantities are unchecked at this one. No measured shift was compared for Nd. Measured with Sc alone, in other stacks: −0.05 V for a whole film of its oxide, with fixed charge taken out (Adachi et al., ECS Transactions 11(4), 157, 2007).", "limits": "There is no silicon channel, gate metal or fixed charge, and the layer was put at the interface by hand. The potentials have no explicit long-range electrostatics. PET-MAD's energies favour large dipoles more than r²SCAN's do, so it probably exaggerates differences between layers. The slab's free faces can set its gap. The melt's height is fixed by an assumed volume for each oxide, which the added thickness mostly repeats.", "note": "This is one small glass. Its step scatters from glass to glass by 0.6 to 1.2 V, depending on the layer, so only the mean of many is a prediction. A state's shares are as our DFT code divides it among the atoms, and another division would give other shares.", "caution": "Some of these results are doubtful; see the notes after them.", "zero_of_the_shifts": "The blank only adds HfO₂ to HfO₂, which should shift nothing, yet its vacuum step lies 0.21 ± 0.05 V from that of the stack with no layer, for an unknown cause. So the zero of these shifts is unsure by about that much, and those from the blank were mostly more negative than the measured ones.", "threshold_shift_of_all_cells_V": {"mean": -0.239, "standard_error": 0.07, "cells": 127, "mean_from_the_stack_with_no_layer": -0.028}, "r2SCAN": {"vacuum_step_hafnia_less_silica_eV": -1.222, "slab_gap_eV": 4.364, "highest_filled_state_shares": {"O": 0.94, "Si": 0.0, "Hf": 0.04, "Nd": 0.0, "Sc": 0.02}, "lowest_empty_state_shares": {"O": 0.4, "Si": 0.0, "Hf": 0.46, "Nd": 0.12, "Sc": 0.02}, "threshold_shift_V": -0.393, "largest_force_left_eV_per_angstrom": 0.508, "dopants": {"Nd": {"effective_coordination_number": 5.78, "oxygen_bond_angstrom": 2.474, "share_of_its_oxygens_on_Si": 0.15, "share_of_its_oxygens_on_Hf": 0.92}, "Sc": {"effective_coordination_number": 4.8, "oxygen_bond_angstrom": 2.054, "share_of_its_oxygens_on_Si": 0.27, "share_of_its_oxygens_on_Hf": 0.91}}, "Si_O_Si_bridges": 44, "oxygens_on_one_Si": 8, "O_O_bonds": 0}, "structure_from_the_learned_potentials": {"cell_angstrom": [10.5, 10.5, 28.0], "elements": "O O Si O O O O Si O O O Si O O O Si O Si Si O O O O O O O Si O Si Si O O O Si O O Si O Si O Si O O O O Si O O Si O Si O O O O Si O O Si O O Si Si O O Si Si O Si Si O O O O Hf O O O O O O O O O Hf Hf O Hf Hf O O Hf O Hf O O O Hf O Hf Hf O O O O O O Hf Hf O O O Hf Hf O O Hf O Hf O O Hf O O O Hf O O O O Hf Hf O Hf O O O Hf O O O O Hf Hf O Nd O O O Sc Nd Sc O O", "tags": "1000100110000110010010110010011010101111100110011111001110000100111100112212111222122212111221121121212122212211121212112222122111122211211121211111111111", "positions_angstrom": [[7.767, 7.266, 10.638], [10.329, 9.98, 5.618], [3.38, 1.358, 6.321], [6.757, 5.049, 8.515], [0.913, 9.333, 9.975], [6.169, 8.656, 5.818], [4.841, 9.188, 8.0], [4.202, 8.716, 12.21], [5.627, 5.748, 10.766], [3.032, 5.545, 5.393], [8.821, 7.913, 5.694], [7.364, 7.682, 6.361], [7.902, 3.769, 6.546], [0.93, 8.219, 12.383], [3.088, 2.186, 10.559], [0.332, 0.782, 6.437], [10.494, 8.426, 7.726], [4.125, 2.098, 9.337], [10.331, 9.633, 8.816], [9.469, 2.91, 8.542], [9.186, 3.836, 11.109], [4.723, 3.605, 9.142], [7.003, 6.19, 13.088], [5.102, 0.86, 9.701], [10.488, 4.592, 6.838], [1.016, 7.548, 5.427], [10.209, 3.426, 9.893], [3.54, 8.05, 6.056], [9.413, 3.357, 6.982], [6.548, 6.792, 11.643], [2.926, 4.112, 14.709], [0.295, 0.471, 8.04], [0.521, 2.164, 10.499], [10.304, 8.426, 6.096], [3.274, 7.57, 12.973], [1.853, 0.997, 6.001], [0.762, 9.598, 11.553], [1.746, 0.333, 11.965], [1.791, 1.872, 11.445], [7.438, 3.427, 13.368], [1.688, 4.178, 13.649], [9.912, 2.078, 6.114], [6.963, 6.157, 6.058], [6.686, 3.412, 10.778], [0.759, 4.587, 9.326], [3.625, 4.202, 6.159], [1.872, 6.428, 7.559], [5.651, 8.023, 12.182], [7.668, 8.411, 9.46], [3.91, 9.13, 10.633], [5.952, 4.462, 9.806], [0.224, 4.127, 14.46], [3.558, 1.579, 7.928], [3.666, 2.724, 5.47], [8.07, 1.469, 11.784], [4.98, 9.751, 9.534], [6.425, 9.26, 9.964], [4.324, 0.111, 5.854], [2.386, 6.914, 6.075], [5.187, 4.408, 6.527], [7.48, 7.823, 7.961], [8.85, 0.436, 12.758], [4.714, 9.126, 6.399], [2.556, 3.998, 7.383], [9.773, 10.065, 11.797], [1.735, 7.119, 13.239], [7.876, 3.082, 11.844], [1.798, 2.893, 12.693], [6.7, 4.818, 6.904], [1.29, 4.928, 7.794], [1.638, 5.56, 12.787], [8.844, 9.512, 9.381], [6.473, 5.83, 22.542], [1.223, 8.584, 20.782], [2.568, 3.014, 16.55], [1.215, 5.857, 20.591], [1.279, 4.722, 16.81], [9.751, 1.318, 13.808], [3.358, 1.606, 15.335], [4.727, 8.586, 20.77], [4.726, 0.611, 20.585], [6.473, 0.58, 22.538], [5.56, 5.422, 15.935], [2.971, 5.832, 22.536], [9.976, 9.704, 21.08], [8.221, 1.867, 22.175], [8.161, 9.284, 17.025], [8.222, 7.116, 22.172], [4.287, 8.728, 17.961], [3.429, 8.825, 16.126], [8.936, 4.06, 16.481], [4.723, 1.869, 22.169], [4.722, 3.335, 20.78], [4.772, 1.495, 18.551], [4.649, 3.226, 17.199], [9.973, 8.269, 22.607], [0.011, 6.935, 17.382], [8.174, 0.325, 18.372], [6.471, 8.272, 22.594], [4.985, 5.217, 17.998], [4.723, 7.121, 22.164], [8.335, 6.633, 15.791], [6.471, 3.022, 22.604], [9.672, 1.87, 18.652], [1.219, 3.332, 20.779], [9.97, 5.827, 22.542], [8.229, 8.581, 20.782], [0.966, 0.708, 18.378], [9.968, 4.451, 21.072], [9.97, 3.02, 22.6], [2.724, 1.897, 18.311], [9.922, 4.662, 18.981], [9.716, 2.384, 15.423], [2.969, 4.452, 21.072], [9.88, 9.815, 19.025], [2.976, 8.271, 22.593], [4.324, 10.391, 15.095], [9.976, 0.579, 22.551], [1.355, 5.778, 18.51], [6.566, 9.604, 19.026], [2.97, 3.021, 22.599], [2.976, 9.704, 21.068], [8.228, 0.606, 20.594], [4.724, 5.856, 20.587], [4.14, 9.989, 13.178], [1.221, 1.868, 22.171], [2.977, 0.58, 22.536], [5.964, 1.048, 14.899], [6.802, 1.958, 18.603], [1.059, 7.08, 14.775], [8.426, 3.414, 18.358], [6.473, 4.453, 21.074], [8.219, 3.328, 20.78], [1.22, 7.118, 22.171], [8.346, 1.344, 16.439], [3.103, 4.725, 18.847], [8.22, 5.856, 20.59], [10.146, 5.67, 15.806], [6.675, 4.611, 18.831], [3.008, 9.858, 18.997], [1.218, 0.609, 20.59], [5.598, 7.148, 18.03], [6.479, 9.704, 21.069], [6.586, 6.84, 14.923], [5.967, 8.686, 15.247], [5.47, 3.211, 14.683], [0.94, 9.972, 16.904], [4.941, 0.092, 17.227], [0.793, 2.032, 16.539], [1.528, 8.236, 16.523], [8.036, 7.518, 18.366], [7.393, 10.192, 15.376], [8.007, 9.882, 13.605], [2.642, 7.279, 18.023]]}, "structure_after_r2SCAN": {"cell_angstrom": [10.5, 10.5, 28.0], "elements": "O O Si O O O O Si O O O Si O O O Si O Si Si O O O O O O O Si O Si Si O O O Si O O Si O Si O Si O O O O Si O O Si O Si O O O O Si O O Si O O Si Si O O Si Si O Si Si O O O O Hf O O O O O O O O O Hf Hf O Hf Hf O O Hf O Hf O O O Hf O Hf Hf O O O O O O Hf Hf O O O Hf Hf O O Hf O Hf O O Hf O O O Hf O O O O Hf Hf O Hf O O O Hf O O O O Hf Hf O Nd O O O Sc Nd Sc O O", "tags": "1000100110000110010010110010011010101111100110011111001110000100111100112212111222122212111221121121212122212211121212112222122111122211211121211111111111", "positions_angstrom": [[7.756, 7.223, 10.6], [10.329, 9.98, 5.618], [3.38, 1.358, 6.321], [6.757, 5.049, 8.515], [1.003, 9.399, 9.897], [6.169, 8.656, 5.818], [4.841, 9.188, 8.0], [4.356, 8.995, 12.125], [5.506, 5.853, 10.687], [3.032, 5.545, 5.393], [8.821, 7.913, 5.694], [7.364, 7.682, 6.361], [7.902, 3.769, 6.546], [0.821, 8.337, 12.238], [3.273, 2.103, 10.6], [0.332, 0.782, 6.437], [10.494, 8.426, 7.726], [4.208, 2.08, 9.302], [10.331, 9.633, 8.816], [9.469, 2.91, 8.542], [9.329, 3.859, 11.06], [4.723, 3.605, 9.142], [7.014, 6.169, 12.996], [5.305, 0.925, 9.543], [10.488, 4.592, 6.838], [1.016, 7.548, 5.427], [10.298, 3.416, 9.84], [3.54, 8.05, 6.056], [9.413, 3.357, 6.982], [6.508, 6.806, 11.588], [3.193, 4.491, 14.329], [0.295, 0.471, 8.04], [0.682, 2.177, 10.38], [10.304, 8.426, 6.096], [3.26, 8.076, 12.9], [1.853, 0.997, 6.001], [0.82, 9.738, 11.454], [1.823, 0.411, 11.98], [1.905, 1.936, 11.402], [7.997, 3.566, 13.425], [1.898, 4.489, 13.354], [9.912, 2.078, 6.114], [6.963, 6.157, 6.058], [6.724, 3.653, 10.943], [0.799, 4.612, 9.319], [3.625, 4.202, 6.159], [1.872, 6.428, 7.559], [5.684, 8.058, 12.224], [7.689, 8.384, 9.452], [3.991, 9.284, 10.556], [5.924, 4.52, 9.814], [0.442, 4.542, 14.156], [3.558, 1.579, 7.928], [3.666, 2.724, 5.47], [8.015, 1.576, 11.694], [5.08, 9.823, 9.467], [6.471, 9.259, 9.966], [4.324, 0.111, 5.854], [2.386, 6.914, 6.075], [5.187, 4.408, 6.527], [7.48, 7.823, 7.961], [8.786, 0.434, 12.545], [4.714, 9.126, 6.399], [2.556, 3.998, 7.383], [9.866, 10.348, 11.542], [1.832, 7.363, 13.007], [8.034, 3.197, 11.838], [1.838, 3.085, 12.543], [6.7, 4.818, 6.904], [1.29, 4.928, 7.794], [1.896, 5.842, 12.439], [8.862, 9.478, 9.39], [6.94, 6.302, 22.196], [1.69, 9.056, 20.435], [2.841, 3.414, 16.175], [1.682, 6.329, 20.244], [1.638, 5.129, 16.503], [9.566, 1.195, 13.803], [3.87, 2.111, 14.978], [5.194, 9.058, 20.424], [5.192, 1.083, 20.238], [6.94, 1.052, 22.191], [5.846, 5.922, 15.663], [3.437, 6.304, 22.19], [10.442, 10.176, 20.733], [8.688, 2.339, 21.828], [8.689, 9.747, 16.684], [8.689, 7.588, 21.826], [4.674, 9.185, 17.525], [3.742, 9.347, 15.754], [9.238, 4.445, 16.179], [5.19, 2.341, 21.822], [5.188, 3.807, 20.433], [5.196, 2.033, 18.221], [5.065, 3.704, 16.874], [10.44, 8.741, 22.26], [0.356, 7.365, 17.112], [8.635, 0.755, 18.058], [6.938, 8.744, 22.247], [5.382, 5.698, 17.723], [5.19, 7.593, 21.817], [8.583, 7.048, 15.547], [6.938, 3.493, 22.257], [10.154, 2.31, 18.328], [1.686, 3.804, 20.432], [10.437, 6.299, 22.196], [8.696, 9.053, 20.435], [1.384, 1.12, 18.026], [10.435, 4.923, 20.726], [10.436, 3.491, 22.253], [3.083, 2.352, 17.914], [10.361, 5.092, 18.64], [9.879, 2.794, 14.988], [3.436, 4.924, 20.726], [10.352, 10.26, 18.694], [3.443, 8.743, 22.247], [4.8, 10.864, 14.802], [10.443, 1.051, 22.204], [1.765, 6.222, 18.168], [7.09, 9.999, 18.679], [3.437, 3.492, 22.252], [3.443, 10.176, 20.722], [8.695, 1.077, 20.248], [5.191, 6.328, 20.24], [4.558, 10.36, 12.911], [1.688, 2.34, 21.824], [3.444, 1.052, 22.189], [6.449, 1.468, 14.596], [7.208, 2.408, 18.37], [1.262, 7.32, 14.548], [8.845, 3.815, 18.063], [6.94, 4.924, 20.727], [8.686, 3.8, 20.433], [1.687, 7.59, 21.824], [8.662, 1.856, 16.262], [3.525, 5.185, 18.543], [8.687, 6.327, 20.244], [10.407, 6.056, 15.6], [7.11, 5.092, 18.495], [3.417, 10.275, 18.639], [1.685, 1.081, 20.244], [6.009, 7.618, 17.726], [6.946, 10.176, 20.722], [6.85, 7.33, 14.674], [6.286, 9.179, 15.236], [5.82, 3.681, 14.531], [1.321, 10.409, 16.535], [5.335, 0.604, 16.952], [1.084, 2.47, 15.997], [1.877, 8.664, 16.155], [8.37, 7.994, 18.044], [7.889, 10.62, 15.086], [7.995, 9.746, 13.269], [3.05, 7.707, 17.605]]}, "notes_on_the_results": {"known_limit": "Where our DFT code holds a lanthanide's 4f shell in the core, it uses pslibrary's PAW files with an added f projector. That projector was set by agreement with VASP, so a repeat in VASP isn't wholly independent. "}, "run_times": ["melt and quench of 2 cells with the learned potential PET-MAD, 64 runs (154 atoms): 2,997 to 4,966 s each on 4 vCPUs (AMD EPYC, Intel Xeon).", "r²SCAN relaxation in our DFT code, 128 runs (154 atoms): 98 to 805 s each on 16 vCPUs (AMD EPYC, Intel Xeon).", "HSE06 single point in our DFT code, 4 runs (154 atoms): 372 to 585 s each on 16 vCPUs (AMD EPYC)."]}